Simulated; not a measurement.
{"formula": "Sr3In2Ge4", "space_group": "C2/m", "property": "Bader charges", "method": {"name": "r²SCAN, with Bader's analysis of the density", "program": "our DFT code", "known_error": "In our tests on over 100 crystals, our DFT code's and VASP's mean charges of an element differed by 0.01 e in the median, and by about 0.3 e at most, in perchlorates, where our DFT code's match a calculation with all the electrons."}, "notes": ["Sites are numbered by element in the order of the structure's list, and are given only where an element's atoms differ by 0.05 e or more.", "A Bader charge is not an oxidation state: in a salt it's usually smaller, and in an alloy it also counts how the atoms share the space.", "Our own script averages the atoms' charges, and gives any maximum of the density on a bond between two like atoms of a non-metal or metalloid to those atoms.", "Electrons between the atoms, as in an electride, count as an atom's unless the density has a maximum there."], "caution": "The crystal's structure or ground state is in some doubt; see the notes after the results.", "values": {"mean_charges_e": {"Sr": 1.36, "In": 0.1, "Ge": -1.07}, "charges_of_unlike_sites_e": {"Sr1": 1.4, "Sr2": 1.35, "Ge1": -1.21, "Ge2": -0.94}, "mean_basin_volumes_Å3": {"Sr": 20.6, "In": 25.5, "Ge": 32.0}}, "structure": {"cell": {"a": 12.951, "b": 4.301, "c": 9.3, "beta": 111.55}, "sites": [["Sr", "2a", 0, 0, 0], ["Sr", "4i", 0.3934, 0, 0.3127], ["In", "4i", 0.3002, 0, 0.6604], ["Ge", "4i", 0.0937, 0, 0.3914], ["Ge", "4i", 0.2921, 0, 0.9579]], "relaxed_in": "r²SCAN", "starting_structure": "a calculated one from the Alexandria database"}, "ground_state": {"method": "r²SCAN", "program": "our DFT code", "energy_above_hull_meV_per_atom": 36, "magnetic_order": "none"}, "notes_on_the_results": {"notes": ["The remaining notes are on the crystal's structure and ground state.", "The ground state's bands, in r²SCAN, touch or overlap only slightly, and that functional can close a real gap."]}, "run_times": {"this_property": ["Our DFT code, r²SCAN single point with Bader charges (9 atoms, 432 k-points): 13 s on 16 vCPUs (AMD EPYC)."]}}